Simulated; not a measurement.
{"material": "amorphous Al₄₈Y₃₇Hf₁₅ oxide", "family": "amorphous high-κ oxides", "design": {"base": "Al", "second": "Y", "second_percent": 37, "third": "Hf", "third_percent": 15, "fourth": null, "fourth_percent": 0, "nitrogen": 0}, "nominal_atomic_percent": {"Al": 18.64, "Hf": 5.83, "O": 61.17, "Y": 14.37}, "method": "One cell of this glass, which learned potentials quenched from the melt and DFT then relaxed. One cell's values scatter about the glass's. Springs kept the hot anions from pairing. So fast a quench leaves more disorder than a real glass has, and the composition may really crystallise or unmix. VASP then calculated the cells in r²SCAN+rVV10 at one k-point, without spin. A cell counts as relaxed if no force is over 0.15 eV/Å. A learned potential proposes how the ions follow a strain or a field, and directions in which it slides are pinned. That can leave one cell's modulus a fifth too high. The moduli are Voigt's averages, an upper bound. Neighbours are counted within 1.32 times the cation's usual distance to its three nearest anions, and their means are over the cations. The mean bond length averages each kind of bond's median. The formation energy is from the elements' crystals and molecules, whose runs had their own cutoff and k-meshes, with no correction. The electrons' responses are plain r²SCAN's. The spectrum is of independent electrons on a finer mesh, with the empty bands raised by HSE06's shift. Tauc's line is fitted where α is 30,000 to 200,000 per cm, and no gap is given where it ends well below the cells' lowest transitions. The index is at 633 nm, from ε∞ in a finite field, with that spectrum's dispersion.", "check_against_measurements": {"summary": "Against measurements on dense films and bulk glasses of oxides and oxynitrides, this method's mean error, and its root-mean-square error in a change, were: density 1% low and 5% (45 cases); Young's modulus 18% low and 21% (29 cases); index 1% high and 3% (34 cases); dielectric constant κ 3% low and 37% (76 cases); Tauc gap 13% low and 23% (31 cases, and 1 with no value). Over amorphous materials of all sorts, they were 1% high and 2% for 50 bond lengths, and 1% high and 13% for 53 coordination numbers. No formation energy or thermal conductivity was compared.", "properties": {"density": {"bar": "met", "least_change_taken_as_resolved": "12%"}, "Young's modulus": {"bar": "missed, with an error in a change of 21% (23% among films), against a bar of 11% and 64% for predicting no change", "least_change_taken_as_resolved": "26%"}, "refractive index": {"bar": "missed, with an error in a change of 4.1% among films, against a bar of 3.5% and 19% for predicting no change", "least_change_taken_as_resolved": "7%"}, "dielectric constant κ": {"bar": "missed, with an error in a change of 37% (45% among films), against a bar of 15% and 90% for predicting no change", "least_change_taken_as_resolved": "57%"}, "Tauc gap": {"bar": "missed, with an error in a change of 23%, against a bar of 9% and 39% for predicting no change", "least_change_taken_as_resolved": "26%"}, "mean bond length": {"bar": "missed, with an error in a change of 2.7% among films, against a bar of 2% and 22% for predicting no change", "least_change_taken_as_resolved": "4%"}, "mean coordination number": {"bar": "missed, with an error in a change of 13% (15% among films), against a bar of 10% and 69% for predicting no change", "least_change_taken_as_resolved": "17%"}}}, "atoms_in_the_cell": {"Al": 20, "Hf": 6, "O": 63, "Y": 14}, "density_g_per_cm3": 5.26, "youngs_modulus_gpa": 129.541, "mean_coordination": 5.675, "mean_bond_length_angstrom": 2.07, "formation_energy_ev_per_atom": -3.538, "static_dielectric_constant": 14.632, "refractive_index": 1.888, "tauc_gap_ev": 5.821, "bulk_modulus_gpa": 115.41, "shear_modulus_gpa": 49.333, "electronic_dielectric_constant": 3.487, "hse06_gap_between_levels_at_gamma_ev": 5.611, "failures": [], "structure_from_the_learned_potential": {"cubic_cell_side_angstrom": 10.686, "positions_angstrom": {"Al": [[6.652, 5.176, 8.642], [8.447, 4.717, 5.546], [2.059, 1.089, 6.953], [1.654, 1.018, 4.231], [0.411, 5.978, 4.651], [0.263, 3.239, 5.201], [9.827, 10.36, 6.607], [0.584, 3.661, 8.173], [0.149, 3.44, 2.324], [8.55, 10.431, 9.083], [2.263, 5.539, 7.068], [6.165, 1.938, 2.837], [10.471, 8.733, 9.948], [5.648, 5.011, 3.744], [8.839, 8.5, 1.33], [9.156, 3.005, 0.102], [6.635, 7.337, 3.495], [3.558, 1.12, 1.207], [3.391, 6.796, 4.259], [6.673, 1.797, 0.095]], "Hf": [[5.862, 9.74, 1.133], [7.057, 0.668, 5.328], [3.367, 3.618, 2.199], [9.253, 8.329, 4.369], [1.242, 8.489, 2.079], [6.287, 7.735, 9.455]], "O": [[1.561, 4.09, 1.541], [3.946, 10.194, 1.545], [2.512, 10.21, 7.983], [6.017, 6.008, 2.282], [5.205, 6.529, 4.592], [7.938, 4.8, 7.276], [4.762, 8.313, 0.075], [8.311, 1.519, 9.764], [5.878, 0.361, 9.969], [0.676, 0.275, 5.973], [7.686, 1.954, 3.775], [10.271, 7.561, 0.823], [5.085, 2.081, 1.321], [3.015, 7.786, 2.797], [0.174, 4.453, 3.868], [1.879, 2.51, 5.407], [3.595, 5.279, 3.241], [0.35, 7.424, 3.632], [1.256, 9.511, 0.059], [3.59, 1.944, 7.654], [0.164, 2.024, 3.629], [1.84, 4.692, 8.905], [5.147, 3.334, 3.605], [3.077, 0.452, 5.427], [9.904, 3.693, 9.297], [3.992, 4.384, 0.561], [0.916, 1.961, 8.079], [2.812, 1.692, 2.769], [9.734, 9.397, 2.597], [0.715, 4.519, 6.634], [2.146, 7.073, 0.417], [7.311, 4.922, 4.275], [8.281, 7.315, 2.692], [4.878, 8.73, 8.3], [7.819, 8.858, 8.578], [5.496, 0.755, 3.959], [2.754, 1.713, 10.498], [5.811, 10.059, 6.15], [10.293, 10.1, 8.539], [9.202, 9.799, 0.031], [5.204, 5.93, 9.608], [9.744, 4.453, 1.224], [3.766, 4.582, 6.923], [9.296, 3.145, 5.851], [9.516, 6.2, 5.461], [7.124, 0.673, 1.585], [6.227, 3.437, 8.98], [7.507, 3.268, 0.779], [8.873, 10.369, 4.859], [10.548, 7.244, 9.0], [8.365, 0.495, 7.27], [7.217, 8.28, 0.587], [6.222, 2.054, 6.511], [6.595, 6.724, 7.664], [1.61, 10.07, 3.348], [5.813, 8.802, 2.916], [3.578, 8.315, 5.279], [7.822, 6.03, 9.769], [10.292, 1.989, 1.052], [2.019, 6.258, 5.323], [7.402, 7.946, 5.025], [10.118, 8.589, 6.265], [2.374, 7.212, 7.727]], "Y": [[4.907, 0.223, 7.952], [3.949, 9.897, 3.796], [8.028, 2.661, 7.776], [7.844, 5.516, 1.202], [4.16, 2.753, 5.697], [3.919, 3.717, 9.141], [0.587, 5.659, 10.588], [9.191, 0.806, 2.726], [8.904, 7.032, 7.616], [2.924, 8.444, 9.411], [4.135, 6.479, 1.112], [1.772, 8.826, 6.319], [0.814, 0.902, 10.017], [5.537, 7.946, 6.301]]}}, "structure_relaxed_by_dft": {"cubic_cell_side_angstrom": 10.684, "positions_angstrom": {"Al": [[6.65, 5.179, 8.643], [8.442, 4.713, 5.543], [2.054, 1.092, 6.948], [1.653, 1.014, 4.233], [0.414, 5.971, 4.65], [0.262, 3.233, 5.199], [9.819, 10.351, 6.607], [0.575, 3.668, 8.169], [0.165, 3.437, 2.318], [8.546, 10.431, 9.087], [2.264, 5.535, 7.065], [6.172, 1.939, 2.83], [10.468, 8.735, 9.944], [5.64, 5.012, 3.738], [8.838, 8.502, 1.327], [9.159, 3.002, 0.103], [6.635, 7.334, 3.501], [3.542, 1.112, 1.221], [3.389, 6.791, 4.263], [6.671, 1.797, 0.099]], "Hf": [[5.85, 9.74, 1.141], [7.062, 0.67, 5.321], [3.39, 3.613, 2.188], [9.252, 8.322, 4.364], [1.245, 8.49, 2.075], [6.289, 7.741, 9.458]], "O": [[1.577, 4.095, 1.543], [3.929, 10.182, 1.55], [2.496, 10.214, 7.991], [6.02, 6.011, 2.279], [5.205, 6.538, 4.582], [7.931, 4.8, 7.273], [4.762, 8.319, 0.075], [8.314, 1.516, 9.771], [5.875, 0.364, 9.971], [0.672, 0.269, 5.968], [7.692, 1.954, 3.774], [10.268, 7.56, 0.825], [5.072, 2.076, 1.323], [3.013, 7.773, 2.8], [0.183, 4.446, 3.863], [1.873, 2.504, 5.42], [3.611, 5.267, 3.251], [0.354, 7.419, 3.632], [1.249, 9.514, 0.065], [3.582, 1.943, 7.654], [0.169, 2.021, 3.628], [1.839, 4.693, 8.895], [5.162, 3.33, 3.591], [3.076, 0.448, 5.435], [9.895, 3.697, 9.294], [4.005, 4.394, 0.548], [0.91, 1.969, 8.07], [2.813, 1.697, 2.787], [9.733, 9.396, 2.594], [0.71, 4.526, 6.627], [2.143, 7.081, 0.419], [7.301, 4.93, 4.279], [8.279, 7.322, 2.691], [4.876, 8.737, 8.3], [7.813, 8.861, 8.57], [5.5, 0.758, 3.95], [2.744, 1.723, 10.513], [5.8, 10.056, 6.127], [10.288, 10.098, 8.532], [9.197, 9.79, 0.029], [5.205, 5.943, 9.597], [9.75, 4.449, 1.224], [3.77, 4.578, 6.911], [9.294, 3.142, 5.854], [9.515, 6.192, 5.451], [7.117, 0.674, 1.59], [6.226, 3.44, 8.986], [7.511, 3.259, 0.789], [8.87, 10.359, 4.861], [10.551, 7.249, 8.995], [8.363, 0.496, 7.268], [7.213, 8.293, 0.593], [6.219, 2.044, 6.519], [6.598, 6.726, 7.662], [1.609, 10.071, 3.341], [5.818, 8.804, 2.922], [3.568, 8.309, 5.282], [7.821, 6.032, 9.772], [10.305, 1.992, 1.052], [2.022, 6.251, 5.321], [7.407, 7.935, 5.031], [10.114, 8.582, 6.267], [2.384, 7.203, 7.726]], "Y": [[4.909, 0.223, 7.938], [3.955, 9.894, 3.812], [8.02, 2.662, 7.778], [7.847, 5.513, 1.206], [4.169, 2.744, 5.695], [3.92, 3.717, 9.134], [0.585, 5.663, 10.584], [9.197, 0.809, 2.719], [8.9, 7.029, 7.606], [2.924, 8.445, 9.407], [4.13, 6.487, 1.119], [1.764, 8.82, 6.322], [0.818, 0.901, 9.999], [5.533, 7.944, 6.304]]}}, "run_times": ["melt and quench on the learned potential PET-MAD-S 1.6 (with VASP's single points, to correct its pressure), 6 runs (98 to 103 atoms): 5,166 to 5,894 s each on 4 vCPUs (AMD EPYC).", "r²SCAN+rVV10 relaxation in VASP, 6 runs (98 to 103 atoms): 209 to 629 s each on 16 vCPUs (AMD EPYC, Intel Xeon).", "r²SCAN response to a field in VASP, 4 runs (98 to 103 atoms): 792 to 2,209 s each on 16 vCPUs (AMD EPYC, Intel Xeon).", "r²SCAN+rVV10 force constants in VASP, 4 runs (98 to 103 atoms): 320 to 910 s each on 16 vCPUs (AMD EPYC, Intel Xeon).", "r²SCAN+rVV10 elastic constants in VASP, 6 runs (98 to 103 atoms): 782 to 2,057 s each on 16 vCPUs (AMD EPYC, Intel Xeon).", "HSE06 levels in VASP, 4 runs (98 to 103 atoms): 120 to 396 s each on 16 vCPUs (AMD EPYC, Intel Xeon).", "r²SCAN optical spectrum in VASP, 4 runs (98 to 103 atoms): 516 to 937 s each on 16 vCPUs (AMD EPYC, Intel Xeon)."]}